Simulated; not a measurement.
{"material": "amorphous SiO₂/largely crystalline HfO₂ with an oxide layer of 75% B and 25% In", "family": "dipole layers between amorphous silica and largely crystalline hafnia", "design": {"dopant": "B", "codopant": "In", "share": 25}, "added_cations_1e14_per_cm2": {"B": 5.44, "In": 1.81}, "method": "Learned potentials made this structure. NEP89 quenched the two films, and PET-MAD relaxed them, and then, with every mass set to 25 u, melted the middle of the stack at 5000 K, held it at 3200 K for 4.5 ps, cooled it to 1400 K in 9 ps and then to 100 K, and relaxed it. r²SCAN at 500 eV (PAW, Γ point, dipole correction) then relaxed it for up to 12 steps, towards 0.12 eV/Å. Atoms tagged 0 stayed where the potentials put them, and those tagged 2 moved as one body. The undoped stacks' and crystalline oxides' values were calculated beforehand in the DFT code, with the same PAW files. A threshold shift is the vacuum step of a blank, which is the same stack with a layer of HfO₂, less this stack's.", "check_against_measurements": "This method missed its check: for six elements, differences between mean shifts were 0.32 V off, where 0.25 was allowed and predicting no change gives 0.44. That supports a large change's direction, and not its size. The other quantities are unchecked. No measured shift was compared for B. No measured shift was compared for In.", "limits": "There is no silicon channel, gate metal or fixed charge, and the layer was put at the interface by hand. The potentials have no explicit long-range electrostatics. PET-MAD's energies favour large dipoles more than r²SCAN's do, so it probably exaggerates differences between layers. The slab's free faces can set its gap. The melt's height is fixed by an assumed volume for each oxide, which the added thickness mostly repeats.", "note": "This is one small glass. Its step scatters from glass to glass by 0.6 to 1.2 V, depending on the layer, so only the mean of many is a prediction. A state's shares are as the DFT code divides it among the atoms, and another division would give other shares.", "zero_of_the_shifts": "The blank only adds HfO₂ to HfO₂, which should shift nothing, yet its vacuum step lies 0.26 ± 0.05 V from that of the stack with no layer, for an unknown cause. So the zero of these shifts is unsure by about that much, and those from the blank were mostly more negative than the measured ones. This layer's mean shift is negative from the blank and positive from the stack with no layer, so the calculation doesn't show which way it moves a threshold.", "threshold_shift_of_all_cells_V": {"mean": -0.153, "standard_error": 0.076, "cells": 126, "mean_from_the_stack_with_no_layer": 0.111}, "r2SCAN": {"vacuum_step_hafnia_less_silica_eV": -2.147, "slab_gap_eV": 4.022, "highest_filled_state_shares": {"O": 0.95, "Si": 0.04, "Hf": 0.0, "B": 0.0, "In": 0.01}, "lowest_empty_state_shares": {"O": 0.51, "Si": 0.02, "Hf": 0.17, "B": 0.05, "In": 0.26}, "threshold_shift_V": 0.539, "largest_force_left_eV_per_angstrom": 0.083, "dopants": {"B": {"effective_coordination_number": 2.81, "oxygen_bond_angstrom": 1.352, "share_of_its_oxygens_on_Si": 0.18, "share_of_its_oxygens_on_Hf": 0.71}, "In": {"effective_coordination_number": 4.08, "oxygen_bond_angstrom": 2.076, "share_of_its_oxygens_on_Si": 0.44, "share_of_its_oxygens_on_Hf": 0.33}}, "Si_O_Si_bridges": 45, "oxygens_on_one_Si": 7, "O_O_bonds": 0}, "structure_from_the_learned_potentials": {"cell_angstrom": [10.5, 10.5, 29.0], "elements": "O O O Si O Si O Si O O O Si Si O Si O Si O O Si O O O Si Si O O O Si Si O Si O Si O Si O Si O Si O O Si O Si O O O O Si O O O O O O O O O O Si O Si O Si O O O O O Si O Hf Hf O Hf O O O O O O Hf O Hf Hf O Hf O Hf O O O O O Hf Hf Hf O O Hf O Hf O O O O Hf Hf O O O Hf O O O Hf O O Hf O O O Hf O O O O O O Hf O Hf O O O Hf O O Hf O O Hf O B O O B B B O O O O B O O O O In O B O In", "tags": "11101001101000111110100100000011100101010110010010110101001111001000111022211212212212111122111211121212112121212212112221222121211121221212122111111111111111111111", "positions_angstrom": [[2.643, 5.913, 10.175], [3.426, 1.428, 11.548], [4.835, 0.033, 9.989], [3.048, 6.274, 8.654], [5.656, 5.747, 9.947], [3.704, 4.766, 6.189], [3.866, 1.414, 7.699], [3.565, 10.463, 10.967], [0.746, 9.658, 12.594], [5.513, 8.206, 5.574], [6.255, 4.631, 12.303], [8.765, 9.824, 6.507], [5.03, 0.634, 8.516], [2.208, 0.648, 5.75], [2.159, 8.906, 12.904], [7.098, 6.808, 12.166], [5.662, 7.178, 9.198], [8.922, 8.48, 11.521], [8.474, 1.707, 10.056], [8.962, 6.721, 6.698], [4.3, 6.364, 12.281], [8.94, 5.704, 7.978], [10.147, 10.12, 5.662], [2.78, 6.238, 11.742], [7.987, 1.631, 8.493], [7.657, 6.452, 5.727], [0.04, 3.918, 9.135], [5.44, 9.821, 7.625], [5.764, 9.775, 6.018], [8.961, 4.293, 8.774], [3.54, 9.541, 12.287], [7.325, 8.232, 11.472], [1.116, 1.59, 9.0], [3.611, 1.467, 6.099], [2.461, 5.691, 5.586], [5.794, 6.206, 12.976], [8.666, 0.412, 7.697], [9.141, 1.941, 11.52], [1.766, 6.825, 7.833], [1.088, 10.491, 9.209], [6.324, 6.992, 7.772], [7.833, 4.353, 10.013], [3.759, 2.978, 11.287], [6.371, 1.542, 8.566], [6.106, 6.777, 6.166], [9.13, 0.484, 12.233], [8.414, 3.063, 7.844], [5.112, 5.533, 5.763], [2.367, 9.973, 10.022], [1.471, 6.856, 6.224], [6.6, 8.214, 10.018], [10.329, 10.008, 10.078], [4.819, 0.511, 5.422], [6.042, 10.025, 14.523], [8.879, 8.308, 7.103], [5.175, 3.262, 10.466], [3.632, 4.993, 7.809], [3.628, 3.132, 5.776], [1.951, 7.569, 12.054], [0.195, 2.432, 11.314], [9.945, 9.73, 11.622], [2.994, 6.102, 17.415], [1.202, 9.896, 6.169], [1.726, 8.403, 5.689], [6.312, 4.455, 10.664], [1.096, 9.805, 7.773], [4.09, 7.516, 8.852], [7.354, 10.024, 5.69], [8.516, 2.974, 12.583], [2.465, 3.406, 10.366], [0.987, 2.883, 9.972], [10.402, 6.494, 5.956], [3.895, 9.387, 23.144], [9.152, 9.382, 23.156], [5.042, 0.634, 23.578], [2.939, 9.642, 19.394], [7.17, 9.648, 17.54], [0.115, 2.382, 21.759], [2.399, 9.286, 17.556], [5.367, 5.886, 21.759], [5.038, 4.137, 23.573], [8.001, 7.5, 15.836], [3.891, 5.884, 23.143], [7.898, 2.383, 21.573], [5.646, 10.252, 16.377], [1.233, 0.634, 22.041], [6.328, 5.923, 17.675], [2.558, 7.886, 16.215], [4.058, 7.962, 19.579], [7.435, 5.83, 19.294], [0.118, 9.384, 21.761], [7.893, 5.886, 21.572], [3.81, 0.872, 19.445], [9.023, 4.313, 19.381], [1.437, 4.098, 19.91], [1.227, 7.633, 22.037], [3.254, 6.211, 19.505], [3.048, 2.751, 19.512], [6.92, 7.743, 19.918], [2.601, 0.639, 23.516], [9.459, 8.178, 16.962], [10.295, 7.629, 23.571], [0.123, 5.447, 19.002], [5.037, 7.635, 23.574], [6.631, 4.058, 19.972], [6.773, 0.722, 19.934], [7.856, 0.635, 23.534], [6.178, 6.892, 15.978], [3.892, 2.384, 23.146], [2.634, 2.711, 17.48], [2.64, 5.881, 21.554], [0.621, 7.428, 16.418], [1.229, 4.132, 22.038], [2.646, 9.395, 21.556], [4.086, 4.345, 19.468], [5.373, 9.387, 21.764], [7.905, 2.534, 19.412], [5.778, 5.475, 14.524], [2.598, 4.136, 23.512], [9.149, 2.38, 23.156], [0.112, 5.881, 21.756], [4.216, 1.095, 16.597], [7.852, 7.635, 23.529], [6.483, 4.135, 22.055], [10.294, 4.131, 23.573], [2.553, 5.901, 14.789], [2.645, 2.382, 21.555], [3.788, 3.285, 15.62], [2.598, 7.636, 23.506], [9.726, 9.94, 15.866], [7.744, 9.568, 19.436], [1.094, 0.262, 19.761], [9.147, 5.88, 23.155], [6.487, 2.21, 15.354], [7.851, 4.134, 23.529], [7.901, 9.392, 21.573], [2.202, 4.555, 16.343], [10.299, 0.632, 23.576], [1.374, 7.034, 19.707], [6.487, 0.636, 22.058], [4.817, 8.392, 16.432], [5.372, 2.385, 21.765], [6.482, 7.636, 22.056], [2.392, 8.801, 14.484], [10.31, 0.09, 19.279], [0.538, 4.655, 17.319], [7.415, 2.433, 17.509], [3.611, 2.281, 16.544], [1.771, 5.171, 13.9], [6.065, 9.043, 13.586], [9.354, 1.044, 19.392], [5.697, 7.752, 13.937], [8.289, 3.769, 15.738], [9.094, 6.775, 18.461], [7.41, 2.83, 16.187], [0.03, 1.594, 14.883], [3.863, 3.545, 12.781], [1.829, 5.174, 12.563], [6.551, 9.353, 12.356], [9.588, 3.374, 14.249], [9.781, 9.374, 18.79], [10.125, 0.5, 15.336], [0.93, 4.296, 14.587], [5.392, 3.404, 14.088]]}, "structure_after_r2SCAN": {"cell_angstrom": [10.5, 10.5, 29.0], "elements": "O O O Si O Si O Si O O O Si Si O Si O Si O O Si O O O Si Si O O O Si Si O Si O Si O Si O Si O Si O O Si O Si O O O O Si O O O O O O O O O O Si O Si O Si O O O O O Si O Hf Hf O Hf O O O O O O Hf O Hf Hf O Hf O Hf O O O O O Hf Hf Hf O O Hf O Hf O O O O Hf Hf O O O Hf O O O Hf O O Hf O O O Hf O O O O O O Hf O Hf O O O Hf O O Hf O O Hf O B O O B B B O O O O B O O O O In O B O In", "tags": "11101001101000111110100100000011100101010110010010110101001111001000111022211212212212111122111211121212112121212212112221222121211121221212122111111111111111111111", "positions_angstrom": [[2.578, 5.88, 10.144], [3.487, 1.44, 11.608], [4.791, 0.024, 9.98], [3.048, 6.274, 8.654], [5.642, 5.749, 9.953], [3.704, 4.766, 6.189], [3.866, 1.414, 7.699], [3.536, 10.485, 10.98], [0.669, 9.718, 12.529], [5.513, 8.206, 5.574], [6.156, 4.655, 12.314], [8.765, 9.824, 6.507], [5.03, 0.634, 8.516], [2.208, 0.648, 5.75], [2.046, 8.928, 12.842], [6.993, 6.834, 12.241], [5.657, 7.172, 9.195], [8.837, 8.489, 11.576], [8.471, 1.706, 10.04], [8.962, 6.721, 6.698], [4.162, 6.367, 12.224], [8.94, 5.704, 7.978], [10.147, 10.12, 5.662], [2.644, 6.238, 11.704], [7.987, 1.631, 8.493], [7.657, 6.452, 5.727], [0.04, 3.918, 9.135], [5.44, 9.821, 7.625], [5.764, 9.775, 6.018], [8.961, 4.293, 8.774], [3.465, 9.539, 12.289], [7.243, 8.239, 11.514], [1.012, 1.571, 8.985], [3.611, 1.467, 6.099], [2.461, 5.691, 5.586], [5.634, 6.21, 12.945], [8.666, 0.412, 7.697], [9.101, 1.956, 11.505], [1.766, 6.825, 7.833], [1.024, 10.48, 9.206], [6.324, 6.992, 7.772], [7.816, 4.357, 10.017], [3.725, 2.988, 11.244], [6.371, 1.542, 8.566], [6.106, 6.777, 6.166], [9.052, 0.502, 12.215], [8.414, 3.063, 7.844], [5.112, 5.533, 5.763], [2.302, 10.04, 10.063], [1.471, 6.856, 6.224], [6.568, 8.21, 10.039], [10.248, 9.966, 10.041], [4.819, 0.511, 5.422], [5.567, 10.075, 14.401], [8.879, 8.308, 7.103], [5.16, 3.26, 10.465], [3.632, 4.993, 7.809], [3.628, 3.132, 5.776], [1.847, 7.6, 11.976], [0.161, 2.431, 11.322], [9.855, 9.745, 11.59], [2.446, 6.17, 17.397], [1.202, 9.896, 6.169], [1.726, 8.403, 5.689], [6.291, 4.456, 10.674], [1.096, 9.805, 7.773], [4.09, 7.516, 8.852], [7.354, 10.024, 5.69], [8.396, 2.992, 12.504], [2.446, 3.339, 10.293], [0.945, 2.858, 9.962], [10.402, 6.494, 5.956], [3.152, 9.45, 23.098], [8.409, 9.445, 23.11], [4.299, 0.697, 23.532], [2.265, 9.716, 19.353], [6.543, 9.775, 17.481], [-0.627, 2.445, 21.714], [1.811, 9.349, 17.505], [4.624, 5.949, 21.713], [4.295, 4.2, 23.528], [7.52, 7.602, 15.831], [3.148, 5.946, 23.098], [7.155, 2.445, 21.527], [5.118, 10.377, 16.224], [0.49, 0.697, 21.996], [5.768, 5.97, 17.596], [2.104, 7.947, 16.176], [3.364, 8.026, 19.607], [6.82, 5.907, 19.236], [-0.624, 9.446, 21.715], [7.15, 5.948, 21.527], [3.116, 0.944, 19.438], [8.374, 4.336, 19.332], [0.709, 4.101, 19.867], [0.485, 7.696, 21.992], [2.573, 6.276, 19.484], [2.322, 2.805, 19.465], [6.272, 7.801, 19.855], [1.859, 0.702, 23.471], [9.005, 8.224, 16.928], [9.552, 7.691, 23.526], [-0.524, 5.426, 18.861], [4.294, 7.697, 23.529], [5.962, 4.125, 19.907], [6.038, 0.784, 19.888], [7.113, 0.697, 23.489], [5.696, 6.995, 15.921], [3.149, 2.446, 23.1], [2.088, 2.784, 17.401], [1.898, 5.943, 21.509], [0.139, 7.464, 16.32], [0.486, 4.195, 21.993], [1.904, 9.458, 21.51], [3.371, 4.385, 19.495], [4.63, 9.45, 21.719], [7.21, 2.589, 19.408], [5.483, 5.508, 14.503], [1.855, 4.198, 23.466], [8.407, 2.442, 23.11], [-0.63, 5.944, 21.71], [3.617, 1.13, 16.519], [7.11, 7.697, 23.484], [5.74, 4.197, 22.009], [9.552, 4.194, 23.528], [2.187, 5.995, 14.764], [1.902, 2.444, 21.51], [3.355, 3.381, 15.608], [1.856, 7.699, 23.461], [9.294, 10.041, 15.922], [7.07, 9.668, 19.373], [0.407, 0.324, 19.714], [8.404, 5.943, 23.109], [5.985, 2.096, 15.38], [7.109, 4.196, 23.483], [7.159, 9.454, 21.528], [1.718, 4.63, 16.294], [9.556, 0.694, 23.53], [0.68, 7.029, 19.599], [5.744, 0.698, 22.013], [4.303, 8.468, 16.338], [4.629, 2.447, 21.72], [5.739, 7.698, 22.01], [2.144, 8.827, 14.435], [9.617, 0.093, 19.287], [-0.002, 4.645, 17.201], [6.968, 2.421, 17.477], [3.085, 2.351, 16.486], [1.456, 5.265, 13.831], [5.787, 9.071, 13.515], [8.597, 0.968, 19.511], [5.439, 7.779, 13.869], [7.769, 3.693, 15.618], [8.499, 6.794, 18.379], [6.944, 2.751, 16.149], [-0.318, 1.714, 15.05], [3.68, 3.66, 12.694], [1.629, 5.218, 12.509], [6.447, 9.371, 12.365], [9.239, 3.441, 14.265], [9.146, 9.395, 18.74], [9.754, 0.61, 15.456], [0.555, 4.421, 14.499], [5.042, 3.457, 14.137]]}, "run_times": ["melt and quench of 2 cells with the learned potential PET-MAD, 64 runs (164 atoms): 2,029 to 5,369 s each on 4 vCPUs (AMD EPYC, Intel Xeon).", "r²SCAN relaxation, 127 runs (164 atoms): 110 to 740 s each on 16 vCPUs (AMD EPYC, Intel Xeon).", "HSE06 single point, 4 runs (164 atoms): 589 to 679 s each on 16 vCPUs (AMD EPYC)."]}